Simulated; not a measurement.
{"formula": "Fe2Pd4Pt", "space_group": "Immm", "property": "electric field gradients and quadrupole couplings", "method": {"name": "r²SCAN", "program": "our DFT code", "known_error": "These runs use our DFT code's usual PAW data, as the ground state did."}, "notes": ["The gradients are for atoms at rest. Vzz is the tensor's principal value of largest size. A coupling is the size of eQVzz/h, for the isotope's tabulated quadrupole moment Q (Stone, IAEA, INDC(NDS)-0833, 2021). A site's number counts its element's sites in the structure's order.", "Spin–orbit coupling is left out, which can move the gradients at and beside Pt. In our tests it moved some heavy elements' by next to nothing, and Bi's in Bi₂Se₃ by over half.", "We haven't compared a gradient at Pt with measurement, so the known error doesn't cover it.", "The gradients are those of the magnetic state, whose order, uneven filling of the orbitals or slight distortion can give a site a gradient or an asymmetry that the structure's symmetry forbids. Where it makes a site's atoms differ, the largest is given. An NQR line leaves out the hyperfine field of that order, which would split it.", "The remaining notes are on the crystal's structure and ground state.", "r²SCAN puts the magnetic metals Cr, Fe and Co too low in energy beside many of their compounds, so one that has been made can seem unstable, most of all where that element is among its competing phases.", "r²SCAN can give a metal moments that are too large, or that the real one lacks, and can choose the wrong order."], "caution": "Some of these results are doubtful; see the notes after them.", "structure": {"cell": {"a": 2.734, "b": 4.482, "c": 16.709}, "sites": [["Fe", "4i", 0, 0, 0.136], ["Pd", "4i", 0, 0, 0.4135], ["Pd", "4j", 0.5, 0, 0.2705], ["Pt", "2b", 0, 0.5, 0.5]], "relaxed_in": "r²SCAN", "starting_structure": "a calculated one from the Alexandria database"}, "values": {"sites": {"Fe": {"Vzz_1e21_V_per_m2": 3.04, "asymmetry": 0.49}, "Pd1": {"Vzz_1e21_V_per_m2": 1.94, "asymmetry": 0.47, "isotope": "105Pd", "quadrupole_coupling_size_MHz": 30.9, "highest_NQR_line_MHz": 8.91}, "Pd2": {"Vzz_1e21_V_per_m2": 3.66, "asymmetry": 0.35, "isotope": "105Pd", "quadrupole_coupling_size_MHz": 58.4, "highest_NQR_line_MHz": 17.1}, "Pt": {"Vzz_1e21_V_per_m2": 6.61, "asymmetry": 0.33, "Vzz_axis": "along c"}}}, "ground_state": {"method": "r²SCAN", "program": "our DFT code", "energy_above_hull_meV_per_atom": 108, "magnetic_order": "antiferromagnetic"}, "notes_on_the_results": {"notes": ["By Löwdin's projections in our DFT code, Pt's d orbitals hold 9.07 electrons, and dxy + dx²−y² − (dxz + dyz)/2 − dz² is +0.08, with z along the axis of Vzz. These counts move charge from anions to cations, so they compare only between sites with like neighbours, and to about 0.03 electron. A positive imbalance makes Vzz more positive, but uneven p orbitals, which aren't counted, often outweigh it.", "The gradient at Pd1, Pd2 and Pt is what is left of large parts that cancel. In our repeats of gradients over 0.3 × 10²¹ V/m² that passed our other checks, our DFT code's and VASP's sizes differed by over a quarter at 3 of 36 sites of Pd.", "At Fe, Pd1 and Pd2, a coarser mesh of k-points may change the gradient by up to a quarter, or by 0.04 × 10²¹ V/m² where it is small."]}, "run_times": {"this_property": ["Our DFT code, r²SCAN single point with electric field gradients (14 atoms, 924 k-points, spin-polarised): 2.4 min on 16 vCPUs (Intel Xeon).", "Our DFT code, r²SCAN single point with electric field gradients on a coarser k-mesh as a check (14 atoms, 416 k-points, spin-polarised): 49 s on 16 vCPUs (Intel Xeon).", "Our DFT code, r²SCAN single point (14 atoms, 416 k-points, spin-polarised): 60 s on 16 vCPUs (AMD EPYC).", "Together these used 67 vCPU-minutes."]}}